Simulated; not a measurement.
{"series": "A molecule breaks one of a surface atom's bonds (the etchant: H₂O; the proton's relay: none; the surface: β-Si₃N₄(0001) with 6.0 NH₂ and 6.0 NH per nm²; the site: 1; the atom's end groups at first: F; the reacting element: Ge; the kind of bond: one to the solid; the earlier steps' gas: HF)", "what_changes": "the number of earlier steps on that atom", "about": "These values are gathered from the members' own records, and the series may have further members that aren't given here. A pair of members is compared in the methods that have both. The methods disagree on it if two put it in opposite orders, each by more than any stated margin, and it's otherwise too close to tell if one is within that margin. Signs are counted likewise. A percentage is null where the mean size is within the margin. Agreement between methods doesn't show that they're right.", "quantities": [{"quantity": "the barrier from the lowest earlier minimum on the surface to the saddle, in eV"}, {"quantity": "the largest rise on the whole way from the reactants to the products, any desorption included, in eV"}, {"quantity": "the saddle's energy from the gas, in eV"}, {"quantity": "the adsorption energy, in eV"}, {"quantity": "the reaction energy, in eV", "methods_and_checks": [{"for": ["0, (*N)₂(*NH)GeF, bond to *NH (a back bond)", "2, (*N)GeF₃, bond to *N (a back bond)"], "about": "Plane-wave PAW DFT on slabs in VASP 6.6.1, with no zero-point terms. A learned potential proposed the structures, r²SCAN+rVV10 converged them, and any other method is a single point on those. Where 17 saddles from the same search were set against experiments, mostly for small molecules on silicon and metals, r²SCAN+rVV10's energy from the gas was off by 0.38 eV on average (70% of their mean size), and too low in 16. Against seven measured activation energies of eliminations from silanes, halodisilanes and germanes in the gas, r²SCAN+rVV10 with zero-point terms was off by 0.18 eV on average (8%), and missed our mark on the changes between like reactions (0.28 eV off, or about 100% of their mean size). On those molecules ωB97M-V (7%) and CCSD(T) (5%) met our marks. The highest step of one atom's removal didn't predict the measured activation energies of eight whole etches of Si and SiO₂, and missed our mark. Three of those, all by halogens or their atoms, had a stage for which no path to a stable product was found, and the other five were off by 0.8 eV on average (about 80%). These checks, and any counts of repeated searches, are from calculations in our DFT code, another code. The quickest 26 of 28 steps that were searched afresh in both codes had the same sort of outcome, though in one a search found only a part of the path. Their r²SCAN+rVV10 barriers and other energies differed by a mean 0.018 eV (under 2%), and by at most 0.05 eV but for two reaction energies (0.13 and 0.28 eV), whose searches probably found different products. The other 2 weren't compared. RPBE has no dispersion term, so can put a state that dispersion binds, as it does a large adsorbed molecule, far too high. The methods' agreement is therefore also counted without it. A value “on a cluster” is a hybrid's on the slab, corrected to the named method on a cluster that is cut from it, and so isn't independent of that hybrid's."}, {"for": ["1, (*N)₂GeF₂, bond to *N (a back bond)"], "about": "Plane-wave PAW DFT on slabs in VASP 6.6.1, with no zero-point terms. A learned potential proposed the structures, r²SCAN+rVV10 converged them, and any other method is a single point on those. Where 17 saddles from the same search were set against experiments, mostly for small molecules on silicon and metals, r²SCAN+rVV10's energy from the gas was off by 0.38 eV on average (70% of their mean size), and too low in 16. Against seven measured activation energies of eliminations from silanes, halodisilanes and germanes in the gas, r²SCAN+rVV10 with zero-point terms was off by 0.18 eV on average (8%), and missed our mark on the changes between like reactions (0.28 eV off, or about 100% of their mean size). On those molecules ωB97M-V (7%) and CCSD(T) (5%) met our marks. The highest step of one atom's removal didn't predict the measured activation energies of eight whole etches of Si and SiO₂, and missed our mark. Three of those, all by halogens or their atoms, had a stage for which no path to a stable product was found, and the other five were off by 0.8 eV on average (about 80%). These checks, and any counts of repeated searches, are from calculations in our DFT code, another code. The quickest 26 of 28 steps that were searched afresh in both codes had the same sort of outcome, though in one a search found only a part of the path. Their r²SCAN+rVV10 barriers and other energies differed by a mean 0.018 eV (under 2%), and by at most 0.05 eV but for two reaction energies (0.13 and 0.28 eV), whose searches probably found different products. The other 2 weren't compared. RPBE has no dispersion term, so can put a state that dispersion binds, as it does a large adsorbed molecule, far too high. The methods' agreement is therefore also counted without it."}], "agreement": {"margin": 0.03, "all methods but CCSD(T) on a cluster and RPBE and ωB97M-V on a cluster": {"on_each_pair's_order": {"agree": 3, "disagree": 0}}, "all methods": {"on_each_pair's_order": {"agree": 2, "disagree": 1}}, "HSE06-D3(BJ) against r²SCAN+rVV10": {"on_each_pair's_order": {"agree": 3, "disagree": 0}, "mean_difference": 0.107, "mean_absolute_difference_as_percent_of_the_mean_size": 25.3}, "rev-vdW-DF2 against r²SCAN+rVV10": {"on_each_pair's_order": {"agree": 3, "disagree": 0}, "mean_difference": 0.01, "mean_absolute_difference_as_percent_of_the_mean_size": 18.7}, "RPBE against r²SCAN+rVV10": {"on_each_pair's_order": {"agree": 2, "disagree": 1}, "mean_difference": 0.0167, "mean_absolute_difference_as_percent_of_the_mean_size": 118.7}, "ωB97M-V on a cluster against r²SCAN+rVV10": {"on_each_pair's_order": {"agree": 1, "disagree": 0}, "mean_difference": 0.05, "mean_absolute_difference_as_percent_of_the_mean_size": 23.4}}}]}